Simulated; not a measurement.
{"formula": "Co3RhIr4", "space_group": "Pmma", "property": "orbital make-up of the electronic states", "method": {"name": "r²SCAN, with Löwdin's projections of the states", "program": "our DFT code", "known_error": "In our tests on 61 crystals, our DFT code and VASP agreed within 0.05 eV on a centre and 1 point on a share nine times in ten, but another choice of orbitals often changes a share by 10 to 60% of itself, and typically moves a centre by 0.1 eV, or by 0.3 for an early metal's d and 0.7 for a metal's p."}, "notes": ["Our DFT code projects the states on free atoms' orbitals, made orthogonal by Löwdin's method, and our own script averages over energy, so counts and shares are approximate.", "A shell's centre is the mean energy of the middle 80% of its filled states, over all its element's atoms, and its marks are the means around their 10% and 90% points. Its count includes its share of the bonds, so a formally empty shell has one too.", "Energies are from the Fermi level, and states are counted down to −12 eV. A shell may have gaps between its marks, so its centre is a mean and needn't be a level. Weight in a distant band can pull a mark far out, and the centre too.", "Densities of states are of both spins, and are converged to about 5%, except beside narrow peaks and in dips. Those at the Fermi level are averaged over about 0.1 eV, so beside a steep edge they take in its tail.", "The rest of the states lies in shells that aren't named, such as most elements' outer s, or in no orbital, as between the atoms. Most metals' empty p shells aren't projected on, so their neighbours' counts and shares take in part of that weight.", "These states are calculated without spin–orbit coupling, which would split Ir 5d.", "The remaining notes are on the crystal's structure and ground state.", "r²SCAN puts the magnetic metals Cr, Fe and Co too low in energy beside many of their compounds, so one that has been made can seem unstable, most of all where that element is among its competing phases.", "r²SCAN can give a metal moments that are too large, or that the real one lacks, and can choose the wrong order."], "caution": "The crystal's structure or ground state is in some doubt; see the notes after the results.", "structure": {"cell": {"a": 8.565, "b": 5.392, "c": 4.532}, "sites": [["Co", "2a", 0, 0, 0], ["Co", "2e", 0.25, 0, 0.3382], ["Co", "2f", 0.25, 0.5, 0.3413], ["Rh", "2b", 0, 0.5, 0], ["Ir", "4h", 0, 0.2492, 0.5], ["Ir", "4k", 0.25, 0.2417, 0.847]], "relaxed_in": "r²SCAN", "starting_structure": "a calculated one from the Alexandria database"}, "values": {"filled_shells": {"Co 3d": {"electrons_per_atom": 7.6, "centre_eV": -2.93, "lower_mark_eV": -5.4, "upper_mark_eV": -0.7}, "Rh 4d": {"electrons_per_atom": 8.2, "centre_eV": -3.49, "lower_mark_eV": -6.2, "upper_mark_eV": -0.9}, "Ir 5d": {"electrons_per_atom": 7.9, "centre_eV": -3.61, "lower_mark_eV": -6.2, "upper_mark_eV": -0.8}}, "states_at_the_fermi_level_per_eV_per_atom": 0.95, "mean_states_per_eV_per_atom_in_ranges_from_the_fermi_level": {"−1.5 to 0 eV": 1.16, "−0.3 to 0 eV": 1.02, "0 to 0.3 eV": 0.81, "0 to 1.5 eV": 1.11}, "shares_at_the_fermi_level_percent": {"Ir 5d": 45, "Co 3d": 39, "Rh 4d": 9, "the rest": 8}, "states_at_the_fermi_level_per_eV_per_atom_of_its_element": {"Co 3d": 0.98, "Rh 4d": 0.66, "Ir 5d": 0.85}}, "ground_state": {"method": "r²SCAN", "program": "our DFT code", "energy_above_hull_meV_per_atom": 63, "magnetic_order": "antiferromagnetic", "kind_of_order_is_decided_in_this_method": false}, "notes_on_the_results": {"notes": ["Within 1.5 eV of the Fermi level the density of states, per eV and atom and averaged over about 0.1 eV, is highest (1.49) at +0.80 eV. Within 1.5 eV of the Fermi level it is lowest (0.50) at the upper end of that range.", "The remaining notes are on the crystal's structure and ground state.", "The magnetic order is undecided, since the lowest states are too close to rank with confidence."]}, "run_times": {"this_property": ["Our DFT code, r²SCAN single point with density of states (32 atoms, 112 k-points, 768-point k-mesh for the density of states, spin-polarised): 7.5 min on 16 vCPUs (Intel Xeon)."]}}